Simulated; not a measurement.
{"formula": "FeGa3", "space_group": "P4_2/mnm", "property": "Seebeck coefficient against doping and temperature", "of": {"carriers": "electrons"}, "method": {"name": "Boltzmann equation at a constant relaxation time, on HSE06's bands with spin–orbit coupling, as our own script fitted them to its levels and r²SCAN's", "program": "The DFT code and BoltzTraP2 26.3.1", "known_error": "In our tests on 16 doped crystals with gaps under 1 eV in r²SCAN, it missed 66 measured coefficients by 20 μV/K in the median, and nine in ten by under 70."}, "notes": ["BoltzTraP2 interpolated the bands from 148 k-points that symmetry leaves distinct, and misses further points near the edges by about 2 meV.", "In an intermetallic compound of a transition metal, HSE06 can make the gap far too wide.", "Each mass is that of one parabolic band with as many electrons and the same conductivity or Seebeck coefficient. Those are of the electrons alone, and count the undoped crystal's own among them.", "The values without an axis are for grains of all orientations side by side.", "While one sign of carrier conducts, the coefficient depends on how the relaxation time changes with energy, and not on its length. The second set of values has scattering in proportion to the density of states, which in doped crystals missed measurements by more, nearly always falling short, and sometimes had the wrong sign.", "Doping only moves the Fermi level in the static crystal's bands, which is crude at 10²¹ per cm³. Phonon drag and polarons are left out, and whether the crystal can be so doped or so heated isn't calculated.", "The remaining notes are on the crystal's structure and ground state.", "In an intermetallic compound, boride, carbide or silicide of a transition metal, the gap in r²SCAN can be too wide as well as too narrow."], "caution": "Some of these results are doubtful; see the notes after them.", "values": {"net_doping_per_cm3": [1e+18, 1e+19, 1e+20, 1e+21], "seebeck_coefficient_microvolt_per_K": {"300 K": [-515, -319, -146, -50], "600 K": [-633, -437, -249, -121], "900 K": [-193, -508, -336, -178]}, "seebeck_coefficient_with_scattering_by_density_of_states_microvolt_per_K": {"300 K": [-450, -255, -89, 33], "600 K": [-550, -353, -164, -9], "900 K": [-305, -416, -232, -65]}, "seebeck_coefficient_by_axis_microvolt_per_K": {"a": {"300 K": [-511, -316, -143, -52], "600 K": [-630, -434, -247, -122], "900 K": [-239, -510, -336, -180]}, "c": {"300 K": [-520, -324, -150, -48], "600 K": [-636, -440, -252, -121], "900 K": [-139, -504, -336, -176]}}, "conductivity_over_relaxation_time_1e18_per_ohm_m_s": {"300 K": [0.032, 0.32, 2.9, 17], "600 K": [0.023, 0.23, 2.1, 14], "900 K": [0.04, 0.16, 1.5, 12]}, "conductivity_over_relaxation_time_by_axis_1e18_per_ohm_m_s": {"a": {"300 K": [0.029, 0.28, 2.5, 14], "600 K": [0.02, 0.2, 1.8, 12], "900 K": [0.033, 0.14, 1.3, 9.9]}, "c": {"300 K": [0.04, 0.39, 3.6, 22], "600 K": [0.029, 0.29, 2.8, 18], "900 K": [0.056, 0.21, 1.9, 15]}}, "undoped_seebeck_coefficient_microvolt_per_K": {"600 K": 37, "900 K": 78}, "undoped_seebeck_coefficient_with_scattering_by_density_of_states_microvolt_per_K": {"600 K": -302, "900 K": -110}, "undoped_seebeck_coefficient_by_axis_microvolt_per_K": {"a": {"600 K": -88, "900 K": 29}, "c": {"600 K": 165, "900 K": 131}}, "undoped_conductivity_over_relaxation_time_1e18_per_ohm_m_s": {"600 K": 0.0011, "900 K": 0.038}, "undoped_conductivity_over_relaxation_time_by_axis_1e18_per_ohm_m_s": {"a": {"600 K": 0.00081, "900 K": 0.03}, "c": {"600 K": 0.0016, "900 K": 0.055}}, "undoped_carriers_of_each_sign_per_cm3": {"600 K": 2.3e+16, "900 K": 1.1e+18}, "fermi_level_above_the_conduction_band_bottom_eV": {"300 K": [-0.09, -0.03, 0.05, 0.2], "600 K": [-0.25, -0.13, 0.0, 0.16], "900 K": [-0.41, -0.28, -0.09, 0.11]}, "conductivity_mass_in_electron_masses": {"300 K": [0.87, 0.88, 0.98, 1.7], "600 K": [1.2, 1.2, 1.3, 2.0], "900 K": [1.8, 1.8, 1.9, 2.4]}, "seebeck_mass_in_electron_masses": {"300 K": [1.2, 1.2, 1.3, 1.7], "600 K": [1.5, 1.5, 1.6, 2.3], "900 K": [2.0, 2.0, 2.1, 2.6]}, "highest_power_factor_over_relaxation_time_1e10_W_per_m_K2_s": {"300 K": 6.1, "600 K": 21, "900 K": 37}, "doping_at_that_power_factor_per_cm3": {"300 K": 1e+20, "600 K": 1e+21, "900 K": 1e+21}, "seebeck_coefficient_at_that_power_factor_microvolt_per_K": {"300 K": -132, "600 K": -121, "900 K": -178}, "gap_of_these_bands_eV": 0.94}, "structure": {"cell": {"a": 6.185, "c": 6.495}, "sites": [["Fe", "4f", 0.157, 0.157, 0], ["Ga", "4c", 0, 0.5, 0], ["Ga", "8j", 0.3447, 0.3447, 0.2637]], "relaxed_in": "r²SCAN", "starting_structure": "a measured one from the Crystallography Open Database"}, "ground_state": {"method": "r²SCAN", "program": "dft", "energy_above_hull_meV_per_atom": 0, "magnetic_order": "none"}, "notes_on_the_results": {"notes": ["The bands are r²SCAN's, corrected by a fit to HSE06's own levels at 60 k-points. Near the edges the fit misses a point that is left out of it by about 26 meV, on average.", "The bands have a gap of 0.94 eV, against a gap of 0.63 eV in r²SCAN with spin–orbit coupling.", "Within 0.3 eV of their bottom, the conduction bands have minima at a point near k = (0, 0, 0.42) (2 valleys) and at a point near k = (0.15, 0, 0.12) (8 valleys, 0.30 eV higher). Here k is in the reciprocal axes of the conventional cell. Near the conduction band's bottom the fit misses one of HSE06's own levels by 131 meV, so a valley there may be only the fit's, and the electrons' masses and coefficients may be well off. Valleys with a barrier of under 15 meV between them count as one.", "The undoped crystal's own electrons and holes change the coefficient by 10 μV/K or more up to 10¹⁹ per cm³ at 900 K, and the second set's often at heavier doping and lower temperature too. Those values hang on the gap, and on giving electrons and holes the same relaxation time.", "The undoped values hang on the gap, and the coefficient above all on the assumption that electrons and holes have the same relaxation time. At 600 and 900 K the two sets disagree even in its sign, so the bands alone don't settle it. At 600 K they hold only for a perfect crystal, since a real one's defects can outnumber so few carriers. At 300 K the gap is too wide for the sums to give them.", "The highest power factor is sought among the dopings of 10¹⁷ to 10²¹ per cm³ that give the coefficient the carriers' own sign, and leave the Fermi level within 0.5 eV of the gap. At 600 and 900 K it is still rising at one of those limits."]}, "run_times": {"this_property": ["r²SCAN+SOC single point with band energies, 7 runs (16 atoms, 5×5×5 k-mesh): from 20 s (bands at 8 k-points) to 34 s (bands at 55 k-points) on 16 vCPUs (AMD EPYC), summing to 3.3 min.", "Gaussian-process model of a hybrid's correction to the bands, 5 runs: 2 to 4 s each on 4 vCPUs, summing to 13 s.", "HSE06+SOC single point with band energies, 9 runs (16 atoms, 3×3×3 k-mesh, bands at 6 k-points, light settings): 1.8 to 2.0 min each on 32 vCPUs (AMD EPYC), summing to 17 min.", "BoltzTraP2, band interpolation and Boltzmann transport (16 atoms, 14 bands, 148 irreducible k-points): 10 s on 4 vCPUs (AMD EPYC).", "BoltzTraP2, band interpolation and search for valleys (16 atoms, 14 bands, 148 irreducible k-points): 5 s on 4 vCPUs (AMD EPYC).", "Together these used 10 vCPU-hours."]}}